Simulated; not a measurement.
{"formula": "CaRh2O4", "space_group": "Pnma", "property": "band gap", "method": {"name": "HSE06, without phonons or spin–orbit coupling, but for the values that name the coupling", "program": "dft"}, "notes": ["If this gap lies between the filled and the empty d levels of Rh, excitations within that shell can absorb light far below it.", "HSE06's band edges were sought on its k-mesh, at points where the ground state's bands lie at or near their edges, and where its own levels pointed to a narrower gap. So a place that symmetry doesn't fix is usually taken from those bands, and is only rough.", "Coordinates of k are in the reciprocal axes of the conventional cell."], "values": {"band_gap_eV": 2.75, "gap_type": "indirect, but nearly direct", "valence_top_at": "near k = (0.33, 0, 0)", "conduction_bottom_at": "Γ", "least_direct_gap_eV": 2.77, "least_direct_gap_at": "Γ", "band_gap_with_spin_orbit_eV": 2.76}, "structure": {"cell": {"a": 9.027, "b": 3.116, "c": 10.775}, "sites": [["Ca", "4c", 0.2348, 0.25, 0.161], ["Rh", "4c", 0.0529, 0.25, 0.3838], ["Rh", "4c", 0.0911, 0.25, 0.9019], ["O", "4c", 0.0878, 0.25, 0.5733], ["O", "4c", 0.307, 0.25, 0.8323], ["O", "4c", 0.3818, 0.25, 0.5275], ["O", "4c", 0.4597, 0.25, 0.2888]], "relaxed_in": "r²SCAN", "starting_structure": "a measured one from the Crystallography Open Database"}, "ground_state": {"method": "r²SCAN", "program": "dft", "energy_above_hull_meV_per_atom": 0, "band_gap_eV": 1.22, "magnetic_order": "none"}, "notes_on_the_results": {"notes": ["At their nearest, the two edges' k-points lie 0.23 Å⁻¹ apart.", "The gap with spin–orbit coupling is HSE06's, plus the 0.01 eV that the coupling adds to the gap in r²SCAN on this structure."], "on_the_method": {"known_error": "In our tests on 13 compounds of Ru, Rh or Os without moments, to which it gave under 2.3 eV, HSE06's gap was always wider than the measured one, by 0.35 eV on average."}}, "run_times": {"this_property": ["HSE06 single point with band energies (28 atoms, 81 k-points, bands at 3 k-points): 91 s on 16 vCPUs (AMD EPYC).", "r²SCAN+SOC single point with band energies (28 atoms, 40 k-points, with a search for the band edges over many further k-points): 34 s on 16 vCPUs (AMD EPYC).", "Together these used 33 vCPU-minutes.", "Of these, the runs added for a study of the band edges with spin–orbit coupling (methods run: r²SCAN+SOC) used 9.1 vCPU-minutes.", "A calculation may also rest on runs that weren't added for it."]}}